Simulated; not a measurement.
{"material": "Bi(0001) on CoSi₂(111) (fluorite structure)", "family": "metal films on silicides and a germanide", "design": {"metal": "Bi(0001)", "substrate": "CoSi2(111)"}, "interface": "Bi(0001) on CoSi₂(111) (fluorite structure)", "metal_structure": "α-arsenic", "model": "A clean film on a clean face, at 0 K. It is strained to a common cell with at least six of its atoms to a layer, and never to a smaller one or a multiple of that, even where the two lattices match, so it usually meets the face at many different sites. The work of adhesion is the work to part them, or twice the metal's surface energy if that is less. The contact angle follows from it by the Young–Dupré equation.", "method": "r²SCAN+rVV10 with PAW at 450 eV, in the DFT code. The learned potential PET-MAD searched for the face's reconstruction and the film's placing, and DFT relaxed the lowest that it found, with the ceramic's lower half held and the film's outer layers rigid. There is no dipole correction. Each material's crystal and surface energy, and an insulator's band edges, were calculated once beforehand, and aren't among this design's timed runs.", "check_against_measurements": {"summary": "No measurement of wetting was found for these crystals, so the values are unchecked. On insulating oxides and halides, the same method's changes were 0.73 J/m² off, against 0.84 for predicting none.", "properties": {}}, "warnings": ["There is no spin–orbit coupling, which weakens the bonds of metallic bismuth, and lowers the conduction edge of a compound of lead or bismuth.", "To fit the cell, the film is strained by over 7% in one direction, far more than a thick film would hold. The work to part is that strained film's, while the metal's surface energy, which sets the contact angle and caps the work of adhesion, is the unstrained one."], "caution": "Some of these results are doubtful; see the notes after them.", "work_of_adhesion_J_per_m2": 0.62, "work_to_part_J_per_m2": 0.98, "work_to_part_before_sides_relax_J_per_m2": 1.22, "work_to_part_by_PET_MAD_J_per_m2": 0.4, "contact_angle_degrees": 0, "metal_surface_energy_J_per_m2": 0.31, "ceramic_surface_energy_mean_of_both_faces_J_per_m2": 1.98, "first_layer_above_highest_ceramic_atom_angstrom": 2.32, "first_layer_to_nearest_ceramic_atom": {"Bi–Si": {"least_angstrom": 2.74, "mean_angstrom": 2.93}, "Bi–Co": {"least_angstrom": 2.76, "mean_angstrom": 3.2}}, "in_the_top_angstrom_of_a_cell_of_the_bare_face": "1 Si and 1 Co", "area_angstrom2": 122.0, "film_principal_strains": [0.0631, -0.0738], "angle_as_laid_between_film_shortest_in_plane_bond_and_face_shortest_repeat_degrees": 23.4, "k_mesh": [4, 2, 1], "crystals": ["CoSi₂ is indexed in Fm-3m, with a = 5.308 Å, as DFT relaxed it. It started from the Crystallography Open Database's entry 1008148, which PET-MAD relaxed first.", "Bi is indexed in R-3m, with a = 4.521 Å, c = 12.034 Å, as DFT relaxed it. It started from the Crystallography Open Database's entry 9009658, which PET-MAD relaxed first."], "structure_relaxed_by_PET_MAD": {"cell_angstrom": [[-3.753, 6.501, 0.0], [-15.013, -6.501, 0.0], [0.0, 0.0, 30.824]], "elements": ["Si", "Si", "Si", "Si", "Si", "Si", "Si", "Si", "Si", "Si", "Co", "Co", "Co", "Co", "Co", "Co", "Co", "Co", "Co", "Co", "Si", "Si", "Si", "Si", "Si", "Si", "Si", "Si", "Si", "Si", "Si", "Si", "Si", "Si", "Si", "Si", "Si", "Si", "Si", "Si", "Co", "Co", "Co", "Co", "Co", "Co", "Co", "Co", "Co", "Co", "Si", "Si", "Si", "Si", "Si", "Si", "Si", "Si", "Si", "Si", "Si", "Si", "Si", "Si", "Si", "Si", "Si", "Si", "Si", "Si", "Co", "Co", "Co", "Co", "Co", "Co", "Co", "Co", "Co", "Co", "Si", "Si", "Si", "Si", "Si", "Si", "Si", "Si", "Si", "Si", "Bi", "Bi", "Bi", "Bi", "Bi", "Bi", "Bi", "Bi", "Bi", "Bi", "Bi", "Bi", "Bi", "Bi", "Bi", "Bi", "Bi", "Bi", "Bi", "Bi", "Bi", "Bi", "Bi", "Bi", "Bi", "Bi", "Bi", "Bi", "Bi", "Bi", "Bi", "Bi", "Bi", "Bi", "Bi", "Bi", "Bi", "Bi", "Bi", "Bi", "Bi", "Bi"], "positions_angstrom": [[-11.255, 2.173, 5.5], [-9.378, -1.078, 5.5], [-7.501, 2.173, 5.5], [-5.625, 5.423, 5.5], [-5.625, -1.078, 5.5], [-3.748, 2.173, 5.5], [-16.884, -1.078, 5.5], [-15.008, -4.328, 5.5], [-13.131, -1.078, 5.5], [-11.255, -4.328, 5.5], [-13.129, 1.09, 6.154], [-11.252, -2.16, 6.154], [-9.376, 1.09, 6.154], [-7.499, 4.341, 6.154], [-7.499, -2.16, 6.154], [-5.623, 1.09, 6.154], [-3.746, 4.341, 6.154], [-1.869, 1.09, 6.154], [-15.005, -2.16, 6.154], [-13.129, -5.41, 6.154], [-15.005, 0.007, 6.939], [-13.128, -3.243, 6.939], [-11.252, 0.007, 6.939], [-9.375, 3.257, 6.939], [-9.375, -3.243, 6.939], [-7.498, 0.007, 6.939], [-5.622, 3.257, 6.939], [-3.745, 0.007, 6.939], [-16.881, -3.243, 6.939], [-15.005, -6.494, 6.939], [-13.136, 1.084, 8.44], [-11.259, -2.167, 8.44], [-9.383, 1.084, 8.44], [-7.506, 4.334, 8.44], [-7.506, -2.167, 8.44], [-5.63, 1.084, 8.44], [-3.753, 4.334, 8.44], [-1.876, 1.084, 8.44], [-15.012, -2.167, 8.44], [-13.136, -5.417, 8.44], [-15.013, 0.0, 9.237], [-13.136, -3.25, 9.237], [-11.259, 0.0, 9.237], [-9.383, 3.25, 9.237], [-9.383, -3.25, 9.237], [-7.506, 0.0, 9.237], [-5.63, 3.25, 9.237], [-3.753, 0.0, 9.237], [-1.877, 3.25, 9.237], [0.0, 0.0, 9.237], [-11.258, 2.166, 10.023], [-9.382, -1.078, 10.009], [-7.504, 2.169, 9.988], [-5.627, 5.419, 10.04], [-5.626, -1.085, 9.975], [-3.754, 2.167, 9.996], [-16.886, -1.082, 9.994], [-15.011, -4.332, 9.993], [-13.135, -1.082, 10.037], [-11.257, -4.333, 9.991], [-15.0, -0.002, 11.537], [-13.142, -3.249, 11.532], [-11.268, 0.01, 11.549], [-9.385, 3.224, 11.494], [-9.364, -3.245, 11.515], [-7.498, 0.007, 11.51], [-5.631, 3.264, 11.542], [-3.736, -0.016, 11.541], [-1.881, 3.241, 11.492], [-3.76, 6.492, 11.543], [-11.259, 2.161, 12.397], [-9.39, -1.059, 12.344], [-7.508, 2.163, 12.269], [-5.629, 5.414, 12.449], [-5.621, -1.104, 12.233], [-3.758, 2.161, 12.283], [-16.887, -1.094, 12.27], [-15.014, -4.334, 12.274], [-13.139, -1.084, 12.425], [-11.243, -4.326, 12.267], [-13.164, 1.113, 12.953], [-11.259, -2.198, 12.901], [-9.344, 1.091, 12.923], [-7.55, 4.3, 12.904], [-7.483, -2.13, 12.858], [-5.635, 1.067, 12.905], [-3.72, 4.324, 12.902], [-1.871, 1.117, 12.911], [-15.042, -2.184, 12.9], [-13.126, -5.418, 12.929], [-9.743, 7.205, 15.645], [-5.86, 5.24, 15.313], [-5.847, 9.55, 15.372], [-13.111, 4.859, 15.03], [-14.221, 9.235, 15.152], [-16.9, 1.128, 15.732], [-16.833, 5.49, 15.222], [-12.509, 7.192, 16.927], [-8.442, 4.85, 17.013], [-8.391, 9.523, 17.073], [-15.136, 3.273, 17.099], [-12.527, 1.515, 17.098], [-4.557, 7.445, 17.184], [-19.36, 5.233, 17.042], [-11.099, 8.419, 19.7], [-7.346, 6.562, 19.7], [-3.593, 4.705, 19.7], [-14.852, 5.633, 19.7], [-11.099, 3.776, 19.7], [-18.605, 2.847, 19.7], [-14.852, 0.99, 19.7], [-9.848, 6.252, 21.313], [-6.095, 4.395, 21.313], [-6.095, 9.038, 21.313], [-13.601, 3.466, 21.313], [-13.601, 8.11, 21.313], [-17.354, 0.68, 21.313], [-17.354, 5.324, 21.313], [-12.35, 5.943, 23.711], [-8.597, 4.085, 23.711], [-8.597, 8.729, 23.711], [-16.103, 3.157, 23.711], [-12.35, 1.3, 23.711], [-4.844, 6.872, 23.711], [-19.856, 5.014, 23.711], [-11.099, 8.419, 25.324], [-7.346, 6.562, 25.324], [-3.593, 4.705, 25.324], [-14.852, 5.633, 25.324], [-11.099, 3.776, 25.324], [-18.605, 2.847, 25.324], [-14.852, 0.99, 25.324]]}, "structure_relaxed_by_DFT": {"cell_angstrom": [[-3.753, 6.501, 0.0], [-15.013, -6.501, 0.0], [0.0, 0.0, 30.824]], "elements": ["Si", "Si", "Si", "Si", "Si", "Si", "Si", "Si", "Si", "Si", "Co", "Co", "Co", "Co", "Co", "Co", "Co", "Co", "Co", "Co", "Si", "Si", "Si", "Si", "Si", "Si", "Si", "Si", "Si", "Si", "Si", "Si", "Si", "Si", "Si", "Si", "Si", "Si", "Si", "Si", "Co", "Co", "Co", "Co", "Co", "Co", "Co", "Co", "Co", "Co", "Si", "Si", "Si", "Si", "Si", "Si", "Si", "Si", "Si", "Si", "Si", "Si", "Si", "Si", "Si", "Si", "Si", "Si", "Si", "Si", "Co", "Co", "Co", "Co", "Co", "Co", "Co", "Co", "Co", "Co", "Si", "Si", "Si", "Si", "Si", "Si", "Si", "Si", "Si", "Si", "Bi", "Bi", "Bi", "Bi", "Bi", "Bi", "Bi", "Bi", "Bi", "Bi", "Bi", "Bi", "Bi", "Bi", "Bi", "Bi", "Bi", "Bi", "Bi", "Bi", "Bi", "Bi", "Bi", "Bi", "Bi", "Bi", "Bi", "Bi", "Bi", "Bi", "Bi", "Bi", "Bi", "Bi", "Bi", "Bi", "Bi", "Bi", "Bi", "Bi", "Bi", "Bi"], "positions_angstrom": [[-11.255, 2.173, 5.5], [-9.378, -1.078, 5.5], [-7.501, 2.173, 5.5], [-5.625, 5.423, 5.5], [-5.625, -1.078, 5.5], [-3.748, 2.173, 5.5], [-16.884, -1.078, 5.5], [-15.008, -4.328, 5.5], [-13.131, -1.078, 5.5], [-11.255, -4.328, 5.5], [-13.129, 1.09, 6.154], [-11.252, -2.16, 6.154], [-9.376, 1.09, 6.154], [-7.499, 4.341, 6.154], [-7.499, -2.16, 6.154], [-5.623, 1.09, 6.154], [-3.746, 4.341, 6.154], [-1.869, 1.09, 6.154], [-15.005, -2.16, 6.154], [-13.129, -5.41, 6.154], [-15.005, 0.007, 6.939], [-13.128, -3.243, 6.939], [-11.252, 0.007, 6.939], [-9.375, 3.257, 6.939], [-9.375, -3.243, 6.939], [-7.498, 0.007, 6.939], [-5.622, 3.257, 6.939], [-3.745, 0.007, 6.939], [-16.881, -3.243, 6.939], [-15.005, -6.494, 6.939], [-13.136, 1.084, 8.44], [-11.259, -2.167, 8.44], [-9.383, 1.084, 8.44], [-7.506, 4.334, 8.44], [-7.506, -2.167, 8.44], [-5.63, 1.084, 8.44], [-3.753, 4.334, 8.44], [-1.876, 1.084, 8.44], [-15.012, -2.167, 8.44], [-13.136, -5.417, 8.44], [-15.013, 0.0, 9.237], [-13.136, -3.25, 9.237], [-11.259, 0.0, 9.237], [-9.383, 3.25, 9.237], [-9.383, -3.25, 9.237], [-7.506, 0.0, 9.237], [-5.63, 3.25, 9.237], [-3.753, 0.0, 9.237], [-1.877, 3.25, 9.237], [0.0, 0.0, 9.237], [-11.261, 2.16, 10.029], [-9.388, -1.082, 10.025], [-7.503, 2.168, 9.998], [-5.63, 5.415, 10.06], [-5.627, -1.087, 9.973], [-3.756, 2.166, 10.0], [-16.888, -1.081, 9.99], [-15.012, -4.334, 9.993], [-13.136, -1.08, 10.056], [-11.258, -4.336, 9.987], [-15.008, -0.005, 11.529], [-13.165, -3.239, 11.529], [-11.284, -0.008, 11.543], [-9.393, 3.214, 11.483], [-9.374, -3.251, 11.502], [-7.509, 0.001, 11.509], [-5.646, 3.261, 11.531], [-3.75, -0.022, 11.536], [-1.895, 3.242, 11.479], [-3.777, 6.49, 11.538], [-11.263, 2.147, 12.378], [-9.393, -1.076, 12.358], [-7.518, 2.158, 12.297], [-5.642, 5.406, 12.494], [-5.635, -1.108, 12.248], [-3.773, 2.158, 12.292], [-16.899, -1.09, 12.271], [-15.034, -4.337, 12.284], [-13.154, -1.078, 12.467], [-11.267, -4.327, 12.266], [-13.18, 1.135, 12.973], [-11.267, -2.212, 12.906], [-9.355, 1.077, 12.919], [-7.578, 4.288, 12.916], [-7.484, -2.152, 12.853], [-5.64, 1.067, 12.895], [-3.716, 4.312, 12.911], [-1.888, 1.121, 12.916], [-15.07, -2.187, 12.923], [-13.138, -5.418, 12.88], [-9.906, 7.117, 15.568], [-5.869, 5.207, 15.242], [-5.913, 9.531, 15.206], [-13.12, 4.722, 15.022], [-14.108, 9.189, 15.134], [-16.942, 1.107, 15.615], [-16.905, 5.386, 15.24], [-12.655, 7.017, 17.002], [-8.442, 4.818, 16.922], [-8.461, 9.414, 16.944], [-15.136, 3.198, 17.032], [-12.487, 1.398, 16.936], [-4.607, 7.431, 17.076], [-19.489, 5.208, 17.011], [-11.046, 8.461, 19.491], [-7.293, 6.604, 19.491], [-3.54, 4.746, 19.491], [-14.799, 5.675, 19.491], [-11.046, 3.818, 19.491], [-18.552, 2.889, 19.491], [-14.799, 1.032, 19.491], [-9.795, 6.294, 21.104], [-6.042, 4.437, 21.104], [-6.042, 9.08, 21.104], [-13.548, 3.508, 21.104], [-13.548, 8.151, 21.104], [-17.301, 0.722, 21.104], [-17.301, 5.365, 21.104], [-12.297, 5.984, 23.502], [-8.544, 4.127, 23.502], [-8.544, 8.77, 23.502], [-16.05, 3.199, 23.502], [-12.297, 1.341, 23.502], [-4.791, 6.913, 23.502], [-19.803, 5.056, 23.502], [-11.046, 8.461, 25.115], [-7.293, 6.604, 25.115], [-3.54, 4.746, 25.115], [-14.799, 5.675, 25.115], [-11.046, 3.818, 25.115], [-18.552, 2.889, 25.115], [-14.799, 1.032, 25.115]]}, "work_of_adhesion_is_capped": "The calculated work to part is larger than the metal's own work of cohesion, so the work of adhesion is the latter. The work to part is the interface's, and a margin of under about 0.1 J/m² doesn't settle which would break first.", "notes_on_the_results": {"warnings": ["The first layer's atoms have moved sideways against one another by 0.5 Å in rms, so that layer has turned or rearranged under the rest of the film, and the results are for that structure. In PET-MAD this placing takes 0.40 J/m² to part, against a median of 0.37 for all 16."]}, "run_times": ["search of a film's placings with PET-MAD (132 atoms): 100 s on 16 vCPUs (AMD EPYC).", "r²SCAN+rVV10 relaxation of a slab, 5 runs (42 to 132 atoms): 35 to 726 s each on 16 vCPUs (AMD EPYC)."]}